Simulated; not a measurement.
{"formula": "YFe4Si6", "space_group": "I-42m", "property": "orbital make-up of the electronic states", "method": {"name": "r²SCAN, with Löwdin's projections of the states", "program": "our DFT code", "known_error": "In our tests on 61 crystals, our DFT code and VASP agreed within 0.05 eV on a centre and 1 point on a share nine times in ten, but another choice of orbitals often changes a share by 10 to 60% of itself, and typically moves a centre by 0.1 eV, or by 0.3 for an early metal's d and 0.7 for a metal's p."}, "notes": ["Our DFT code projects the states on free atoms' orbitals, made orthogonal by Löwdin's method, and our own script averages over energy, so counts and shares are approximate.", "A shell's centre is the mean energy of the middle 80% of its filled states, over all its element's atoms, and its marks are the means around their 10% and 90% points. Its count includes its share of the bonds, so a formally empty shell has one too.", "Energies are from the Fermi level, and states are counted down to −12 eV, or −17 for Y 4d and Si 3p. A shell may have gaps between its marks, so its centre is a mean and needn't be a level. Weight in a distant band can pull a mark far out, and the centre too.", "Densities of states are of both spins, and are converged to about 5%, except beside narrow peaks and in dips. Those at the Fermi level are averaged over about 0.1 eV, so beside a steep edge they take in its tail.", "The rest of the states lies in shells that aren't named, such as most elements' outer s, or in no orbital, as between the atoms. Most metals' empty p shells aren't projected on, so their neighbours' counts and shares take in part of that weight.", "The d shell of Y is wide enough to take in part of the neighbours' states, so its weight in the filled states and at the Fermi level can be too high.", "The remaining notes are on the crystal's structure and ground state.", "r²SCAN puts the magnetic metals Cr, Fe and Co too low in energy beside many of their compounds, so one that has been made can seem unstable, most of all where that element is among its competing phases.", "r²SCAN can give a metal moments that are too large, or that the real one lacks, and can choose the wrong order."], "caution": "The crystal's structure or ground state is in some doubt; see the notes after the results.", "structure": {"cell": {"a": 6.013, "c": 8.356}, "sites": [["Y", "2a", 0, 0, 0], ["Fe", "8i", 0.1612, 0.1612, 0.4106], ["Si", "4c", 0, 0.5, 0], ["Si", "8i", 0.1871, 0.1871, 0.6987]], "relaxed_in": "r²SCAN", "starting_structure": "a calculated one from the Open Quantum Materials Database"}, "values": {"filled_shells": {"Y 4d": {"electrons_per_atom": 2.3, "centre_eV": -3.25, "lower_mark_eV": -8.5, "upper_mark_eV": -0.9}, "Fe 3d": {"electrons_per_atom": 7.1, "centre_eV": -1.87, "lower_mark_eV": -4.4, "upper_mark_eV": -0.5}, "Si 3p": {"electrons_per_atom": 2.7, "centre_eV": -3.63, "lower_mark_eV": -7.9, "upper_mark_eV": -1.0}}, "states_at_the_fermi_level_per_eV_per_atom": 0.036, "mean_states_per_eV_per_atom_in_ranges_from_the_fermi_level": {"−1.5 to 0 eV": 1.06, "−0.3 to 0 eV": 0.32, "0 to 0.3 eV": 0.11, "0 to 1.5 eV": 0.35}, "shares_at_the_fermi_level_percent": {"Fe 3d": 71, "Si 3p": 18, "Y 4d": 4, "the rest": 7}, "states_at_the_fermi_level_per_eV_per_atom_of_its_element": {"Y 4d": 0.016, "Fe 3d": 0.069, "Si 3p": 0.012}}, "ground_state": {"method": "r²SCAN", "program": "our DFT code", "energy_above_hull_meV_per_atom": 115, "magnetic_order": "antiferromagnetic"}, "notes_on_the_results": {"notes": ["Within 1.5 eV of the Fermi level the density of states, per eV and atom and averaged over about 0.1 eV, is highest (1.48) at −1.25 eV. It stays above half of that from −1.93 to −0.28 eV, which reaches beyond those 1.5 eV. Within 1.5 eV of the Fermi level it is lowest (0.036) at the Fermi level.", "The remaining notes are on the crystal's structure and ground state.", "In its magnetic order, a distortion shifts atoms by up to 0.03 Å, which is averaged out in the structure that is given."]}, "run_times": {"this_property": ["Our DFT code, r²SCAN single point with density of states (22 atoms, 144 k-points, 968-point k-mesh for the density of states, spin-polarised): 5.5 min on 16 vCPUs (AMD EPYC)."]}}